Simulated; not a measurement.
{"step": "SiCl2N(CH3)2* → SiClN(CH3)2* + Cl*", "face": "ScSi(010)", "about": "Part of a network of reactions for the thermal atomic layer deposition of ScSi on itself. The slab was cut from the crystal at rev-vdW-DF2's lattice (a = 3.975, b = 9.870, c = 3.658 Å), and is 7.6 Å thick, with its lowest 50% of atoms held and Sc and Si outermost. In rev-vdW-DF2 it had the lowest surface energy of 26 endings of 9 low-index faces that aren't polar, each in its smallest cell, at chemical potentials midway between those of the film's equilibria with its two neighbouring solids. In rev-vdW-DF2's tests of this slab with Cl, CO and an adatom, a finer k-mesh than the energies' moved an energy of adsorption by up to 0.01 eV (0.6%), a wider cell (where the site was the same) by 0.007 eV (0.3%), and more held layers by 0.02 eV (1.1%), where the percentages are of those energies' mean size. Its low work function can bring the program's warning of density in the vacuum, but 7.5 Å more vacuum moved the energies of HN(CH₃)₂, CH₃ and Br by at most 0.001 eV (0.1% of their binding).", "method": "Plane-wave PAW DFT in our DFT code. rev-vdW-DF2 made the structures and vibrations, from starts that learned potentials proposed, and r²SCAN+rVV10, optB88-vdW and RPBE are single points on those structures. optB88-vdW is close kin to rev-vdW-DF2, so their agreement shows little, and RPBE has no dispersion, so it binds large fragments too weakly. A star marks what is adsorbed. Each fragment is alone in its cell on a clean face, where a film that grows is crowded and rough. Energies are electronic, with no zero-point energy unless they say so. The slab is Sc32Si32, with its lowest 32 atoms held, in a cell of 1.16 nm² by 25 Å, with a dipole correction. Its k-mesh is 2×2 shifted for structures and 3×3 for energies, which are extrapolated from a Gaussian smearing of 0.2 eV. Each energy had a search for lower electronic states. rev-vdW-DF2's also tested for a magnet, and the other methods have spin only where it found one. Wavenumbers are with the slab held still, so by the reduced mass the stretch of a bond to one of its atoms is too low, by up to about half where that atom is much the lighter. Reactants and products are each at their lowest found, and apart, from runs that aren't among those timed here. Atoms count as bonded within 1.22 times the sum of their covalent radii plus 0.1 Å, and hollows of different stacking aren't told apart.", "search": "The learned potential PET-MAD began 18 scans and 40 guesses with the bonds half made, and refined the lowest, which it also tried at 24 other places. Another learned potential climbed from 32 copies of the lowest tops. DFT tried 3 of the lowest paths, and a lower one may exist. Moves between sites and conformers are taken to be faster than the step. One calculator jumped between all these structures, which is the likely cause of any warning on its trajectory's energy.", "known_errors": ["Against 15 barriers of small molecules on Ru, Rh, Ir and NiAl, derived from measurements (three are those of functionals that match molecular beams, one of them RPBE), the mean absolute error was 0.41 eV (46% of the mean size) in rev-vdW-DF2, 0.50 (55%) in r²SCAN+rVV10, 0.35 (39%) in optB88-vdW and 0.16 (18%) in RPBE. On average rev-vdW-DF2 put the 7 from the gas 0.56 eV (77%) too low, the 5 splittings on the surface 0.29 eV (31%) too low and the 3 recombinations 0.28 eV (22%) too high. In rev-vdW-DF2, 29 differences between them of over 0.2 eV (0.87 on average) were 58% off, and 86% had the right sign. So rev-vdW-DF2 missed our pass mark (0.2 eV and 25%, with differences under 50% off and 85% right in sign). RPBE met it. Trends between faces are barely tested. No measured case had a halogen, a precursor or a large ligand, or was on Mo or a silicide.", "A random 162 steps were searched again on PET-MAD alone, about three times as hard and from another seed. In rev-vdW-DF2 its top was over 0.1 eV lower (about 14% of a typical barrier) in 24, and that much higher in 11. Only 10 of the lower ones were converged saddles that lead to the products, and those were at most 0.5 eV lower.", "As a test of the program alone, VASP made r²SCAN+rVV10 single points on the same structures for 1099 steps of smaller fragments without spin. Its barriers differed from our DFT code's by a mean 0.004 eV (0.6% of their mean size), and by at most 0.03."], "outcome": "The top is a saddle that was converged on DFT's forces, with a negative curvature along its mode. DFT relaxations from its two sides gave the structures before and after it. Those could stop at 0.05 eV/Å, so either may be a shelf and no true minimum.", "top_above_the_reactants_eV": {"rev-vdW-DF2": 0.0, "r²SCAN+rVV10": 0.01, "optB88-vdW": 0.0, "RPBE": 0.01, "range": "0.01 eV, of values near zero (0.01 eV without RPBE)"}, "reaction_energy_eV": {"rev-vdW-DF2": -0.5, "r²SCAN+rVV10": -0.61, "optB88-vdW": -0.5, "RPBE": -0.61, "range": "0.11 eV, 20% of their mean size (0.11 eV without RPBE)", "signs": "agree"}, "rates": {"about": "By transition-state theory, at kT/h over the highest in free energy of the top and the two sides, with no tunnelling, diffusion or count of equivalent paths. Where two fragments meet, a constant is per site, and is to be multiplied by both coverages. The adsorbate's atoms vibrate harmonically on a rigid slab, with imaginary modes and those under 50 cm⁻¹ raised to that, which understates the entropy of what is loosely bound.", "°C": [200, 300, 400], "forward": {"rev-vdW-DF2_zero_point_change_to_the_top_eV": -0.01, "rev-vdW-DF2_prefactor_over_the_top_at_300_°C_per_s": "2.3e+12", "log10_rate_constant_per_s": {"rev-vdW-DF2": [12.4, 12.4, 12.4], "r²SCAN+rVV10": [12.3, 12.3, 12.3], "optB88-vdW": [12.4, 12.4, 12.4], "RPBE": [12.3, 12.3, 12.3], "range": [0.1, 0.1, 0.1], "range_without_RPBE": [0.1, 0.1, 0.1]}}, "backward": {"rev-vdW-DF2_zero_point_change_to_the_top_eV": 0.03, "rev-vdW-DF2_prefactor_over_the_top_at_300_°C_per_s": "1.7e+12", "log10_rate_constant_per_s": {"rev-vdW-DF2": [6.6, 7.6, 8.3], "r²SCAN+rVV10": [5.3, 6.5, 7.4], "optB88-vdW": [6.6, 7.6, 8.3], "RPBE": [5.3, 6.5, 7.4], "range": [1.3, 1.1, 0.9], "range_without_RPBE": [1.3, 1.1, 0.9]}}}, "in_rev-vdW-DF2": {"apart": {"SiCl2N(CH3)2*": "N to 1 Sc; Si to 2 Sc and 1 Si; Cl to 2 Sc", "SiClN(CH3)2*": "C to 1 Sc; N to 1 Sc; Si to 3 Sc and 1 Si", "Cl*": "Cl to 2 Sc"}, "along_the_path": {"before": {"eV_against_the_top_on_the_structures_mesh": 0.0, "parting_Si10–Cl12_Å": 2.51, "bonded": "N to 1 Sc; Si to 2 Sc and 1 Si; Cl to 2 Sc"}, "top": {"eV_against_the_top_on_the_structures_mesh": 0.0, "parting_Si10–Cl12_Å": 2.62, "bonded": "N to 1 Sc; Si to 2 Sc and 1 Si; Cl to 2 Sc"}, "after": {"eV_against_the_top_on_the_structures_mesh": -0.11, "parting_Si10–Cl12_Å": 3.6, "bonded": "N to 1 Sc; Si to 2 Sc and 1 Si; Cl to 2 Sc"}}, "at_the_top": {"bonds_to_the_slab_Å": {"N5–Sc(s)": [2.35], "Si10–Sc(s)": [2.7, 3.19], "Si10–Si(s)": [2.9], "Cl12–Sc(s)": [2.71, 2.74]}, "own_bonds_Å": {"C1–N5": 1.48, "N5–C6": 1.49, "N5–Si10": 1.86, "Si10–Cl11": 2.17, "Si10–Cl12": 2.62}, "bader_charge_e": -1.09, "bader_charges_e": {"C1": 0.3, "N5": -1.4, "C6": 0.26, "Si10": 1.18, "Cl11": -0.75, "Cl12": -0.73}, "work_function_eV": {"clean": 2.93, "with_it": 3.62}, "d_band_centre_of_the_bonded_atoms_when_clean_eV": 1.38, "largest_move_of_a_slab_atom_Å": 0.18, "wavenumbers_cm-1": "10 58 69 71 92 132 135 154 169 173 207 233 258 308 364 403 462 536 873 1006 1070 1084 1132 1201 1380 1408 1414 1431 1435 1447 2900 2906 2959 2962 2996 3034", "structure_Å": "C1 0.00 0.00 3.12; H2 0.27 1.07 3.17; H3 -0.09 -0.39 4.14; H4 0.81 -0.53 2.59; N5 -1.28 -0.14 2.39; C6 -2.29 0.70 3.08; H7 -2.32 0.47 4.16; H8 -3.29 0.54 2.65; H9 -2.02 1.77 2.95; Si10 -2.01 -1.83 2.14; Cl11 -2.30 -2.43 4.20; Cl12 0.22 -3.21 2.19; Sc(s) -1.24 0.54 0.14; Si(s) -1.04 -2.08 -0.59; Sc(s) -3.70 -2.14 0.05; Sc(s) -0.75 -4.71 0.12; Sc(s) 1.60 -2.19 0.09"}}, "doubts": ["Some of these results are doubtful; see the notes after them."], "notes_on_the_results": {"doubts": ["On a rigid slab the saddle has no imaginary mode, so its lowest one is left out of the rates."]}, "run_times": ["a search for a fragment's poses with the learned potential PET-MAD (76 atoms): 853 s on 16 vCPUs (Intel Xeon).", "a search for a step's saddles with the learned potential PET-MAD (76 atoms): 875 s on 16 vCPUs (Intel Xeon).", "rev-vdW-DF2 search for a saddle and its ends in our DFT code, with the learned potential PET-MAD choosing the steps, 2 runs (76 atoms): 674 to 1,364 s each on 16 vCPUs (AMD EPYC, Intel Xeon).", "rev-vdW-DF2 relaxation of a slab in our DFT code (64 atoms): 66 s on 16 vCPUs (Intel Xeon).", "rev-vdW-DF2 single point on a slab in our DFT code, with a search for lower electronic states, 3 runs (64 to 76 atoms): 26 to 311 s each on 16 vCPUs (AMD EPYC, Intel Xeon).", "r²SCAN+rVV10 single point on a slab in our DFT code, with a search for lower electronic states, 2 runs (64 to 76 atoms): 99 to 166 s each on 16 vCPUs (AMD EPYC).", "optB88-vdW single point on a slab in our DFT code, with a search for lower electronic states, 2 runs (64 to 76 atoms): 34 s each on 16 vCPUs (AMD EPYC).", "RPBE single point on a slab in our DFT code, with a search for lower electronic states, 2 runs (64 to 76 atoms): 48 s each on 16 vCPUs (AMD EPYC, Intel Xeon).", "searches for saddles and their ends with a learned potential, and not DFT (76 atoms): 19 s on one shared H100.", "rev-vdW-DF2 force constants of an adsorbate by finite differences in our DFT code, 2 runs (76 atoms): 496 to 1,011 s each on 16 vCPUs (AMD EPYC, Intel Xeon)."]}